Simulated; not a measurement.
{"property": "binding of a point defect to a dislocation", "host": "InP", "host_structure": "zinc-blende", "dislocation": "Lomer edge dislocation", "burgers_vector": "1/2⟨110⟩, 4.18 Å long", "line": "⟨110⟩", "glide_plane": "{001}", "core": "In core", "form": "5/7 ring (rings as seen along the line)", "defect": "C in place of P", "series": ["Substitutes for P, and its vacancy, at the Lomer edge dislocation (In core) in InP, by defect", "C in place of P at the dislocations of InP, by dislocation"], "definition": "The defect's energy in the perfect crystal less that at its best place found at the core, each over the same cell without it, so that a positive value means attraction. The defect is defined by the atoms added and removed, and may take any shape. The main value has the Fermi level at the middle of each method's own gap, and on each side the charge that HSE06 makes stable there, among those found. The cores' own bands keep their filling.", "cell": "A periodic cell of 560 atoms, 16.7 Å long along the line, has two straight dislocations of opposite sign. Each lies 21 Å from the nearest other, and the cell was strained to cancel its mean stress, except along the line. The two cores are chemically unlike, and can carry opposite charges, which shifts each one's electrostatic potential. One dislocation takes the defect.", "method": "Plane-wave PAW DFT in our DFT code, at 0 K, with no vibrations or spin–orbit coupling. Every run has a cutoff of 330 eV (the middle of its fade, and below the program's default for many elements) and Gaussian smearing of 0.01 eV. r²SCAN relaxed the structures, at its own lattice. The values in HSE06 and a dielectric-dependent r²SCAN hybrid (10.3% exact exchange, which is 1/ε∞ in r²SCAN) are single points on those. Each supercell's energy follows our DFT code's search for lower electronic states, magnetic ones included. The reference is a perfect supercell of 576 atoms with the same length along the line. Forces are under 0.02 eV/Å, at the k-point (¼, ¼, ¼). Charged cells have Kumagai and Oba's correction, with r²SCAN's static permittivity (a mean of 12.7), and the two cells are aligned by the potential at the atoms farthest from the cores. A charge counts only where our own test finds its carriers bound to the defect, and not spread through the cell or along a core. A carrier that only a hybrid's own relaxation would trap is missed.", "search": "At the core the learned potential PET-MAD made 55 relaxations, from unlike sites and from random leaps. At each charge of the main search another learned potential relaxed 35 starts. DFT relaxed 30 structures: the lowest of those and some sites picked for their strain or bonding, and at other charges its own lowest and some with a bond opened. The perfect crystal was searched likewise, with 3 in DFT.", "known_errors": "This kind of calculation missed its small check against measurements. In Si, r²SCAN binds neutral O 44% and neutral B 90% more strongly than measured, and neutral Au 53% more weakly, though measurements average over sites. A weaker check of sites, mostly against images of nitride alloys, passed with 9 of 10: in eight cases in GaN, AlN and diamond (four from one experiment) r²SCAN puts the solute on the observed side of the core, as its size alone would, and in GaN it picks the dislocation that gathers more Al, but not the one that gathers more Mg. Binding energies in other hosts, and the charge levels, are unchecked. In 15 repeats, a cell with 1.8 times the atoms changed r²SCAN's binding by 0.025 eV (3%) on average, and by up to 0.08 eV (20%) for a charged dopant in GaAs. In 5, a longer line changed it by 0.016 eV (1%) on average. In 29 random cases, two searches from different seeds, one twice as wide and neither with exchanges of atoms, gave main values within 0.05 eV in 25. For a vacancy and an interstitial in SiC they differed by 0.6 and 0.7 eV (19 and 66%). In 6 cases the energy at some charge differed by over 0.1 eV, so the other charges and the levels are less sure. On 67 bindings in 14 semiconductors, r²SCAN in VASP differed by 0.024 eV (2%) on average, and at most by 0.18 eV (43%), for Cu in InP. That leaves out five in which VASP ended in another spin state, and those in which it gave no value. In 58 tests of r²SCAN, PBEsol and RPBE on small cells, these settings gave forces within 0.5% of those at 600 eV with the default cores.", "doubts": ["A charged defect's binding here includes the electrostatic potential of a charged line, which depends on the distance to the other core, and in a real crystal on its screening.", "Some of these results are doubtful; see the notes after them."], "charge": {"at_the_core": 1, "in_the_perfect_crystal": -1}, "binding_energy_eV": {"r²SCAN": 0.26, "HSE06": 0.54, "dielectric-dependent r²SCAN hybrid": 0.35}, "agreement": "All find attraction. They span 0.28 eV, or 73% of their mean size.", "by_charge": {"+3": {"r²SCAN at the core": "4 In at 2.14–2.23 Å, 0.0 μB, but not stable while the clean core is neutral, so the core itself may hold these carriers", "r²SCAN in the perfect crystal": "not calculated"}, "+2": {"r²SCAN at the core": "4 In at 2.13–2.21 Å, 1.0 μB, but not stable while the clean core is neutral, so the core itself may hold these carriers", "r²SCAN in the perfect crystal": "not calculated"}, "+1": {"r²SCAN at the core": "4 In at 2.17 Å, 0.0 μB", "r²SCAN in the perfect crystal": "leaves holes in a band"}, "0": {"r²SCAN at the core": "4 In at 2.16–2.19 Å, 1.0 μB", "r²SCAN in the perfect crystal": "leaves holes in a band"}, "−1": {"r²SCAN at the core": "4 In at 2.16–2.19 Å, 0.0 μB", "r²SCAN in the perfect crystal": "4 In at 2.22 Å, 0.0 μB", "binding_eV": {"r²SCAN": 0.07, "HSE06": 0.08}}}, "charge_levels": {"about": "Transitions between the charges that count, in eV above the perfect crystal's valence edge, so with no shallow, hydrogen-like ones. HSE06 has only the charges that r²SCAN makes stable, or nearly so, in or near its gap, at the core or in the crystal. The core's are given only within the window in which the clean core stays neutral, as judged by the clean array's bands and by opening a bond to trap two carriers.", "r²SCAN": {"crystal's_gap": 1.03, "in_the_perfect_crystal": "none found", "window": [0.37, 0.61], "at_the_core": "none found", "binding_eV_with_the_Fermi_level_at_the_window's_ends": [0.55, 0.07]}, "HSE06": {"crystal's_gap": 1.36, "in_the_perfect_crystal": "none found", "window": [0.59, 0.91], "at_the_core": "none found", "binding_eV_with_the_Fermi_level_at_the_window's_ends": [0.72, 0.08]}}, "by_place": {"about": "r²SCAN's binding at each unlike place that it relaxed, with the charge −1 there and in the perfect crystal. It leaves out 1 where the defect didn't hold that charge or the other dislocation changed, which may be lower. ", "columns": ["x from the core's middle (Å)", "y", "the clean site's volume (% over the crystal's)", "nearest atoms", "binding (eV)"], "rows": [[0.0, -6.3, -5.9, "4 In at 2.16–2.19 Å", 0.07], [-10.3, -9.0, -0.3, "4 In at 2.21–2.22 Å", 0.04, "between the dislocations"], [-5.7, -3.1, -1.2, "4 In at 2.19–2.23 Å", -0.12], [-1.9, -3.4, -5.5, "4 In at 2.13–2.21 Å", -0.23], [-3.0, -0.3, 1.1, "4 In at 2.21–2.28 Å", -0.31], [0.0, 2.5, 22.1, "4 In at 2.29–2.39 Å", -1.07]]}, "structures_in_r²SCAN": {"about": "Of the main states. Atoms are given in Å from the guest, with z along the line, and at the core y normal to {001}. The crystal's nearest neighbours are 2.56 Å apart. A Löwdin charge depends on its basis, and suits only a comparison of the two places.", "clean_core": {"period_ang": 4.18, "in_8.35_ang_of_line": {"rings_of_3_4_5_or_7_atoms": {"5": 4, "7": 4}, "atoms_without_their_four_usual_neighbours": {"In bonded to 1 In and 3 P": 4}}, "shortest_and_longest_bonds_ang": {"In–P": [2.47, 2.79], "In–In": [2.74, 2.74]}, "least_and_greatest_bond_angle_deg": [99, 133]}, "at_the_core": {"ang_from_the_core's_middle": 6.4, "side": "the extra half-plane's (compressed)", "clean_site's_Voronoi_volume_percent_over_the_crystal's": -5.9, "clean_site's_neighbours": {"In": 4}, "electron's_potential_energy_at_the_clean_site_over_the_far_atoms'_eV": 0.54, "nearest_atoms": "4 In at 2.17 Å", "ang_off_its_site": 0.07, "host_atoms_that_moved_over_0.3_bonds": 0, "Lowdin_charge_e": -0.87, "moment_added_to_the_cell_muB": 0.0, "charge_correction_eV": 0.06, "atoms": ["C 0.00 0.00 0.00", "In 0.00 1.20 -1.81", "In 0.00 1.20 1.81", "In -1.82 -1.19 0.00", "In 1.82 -1.19 0.00", "P -2.07 -2.68 -2.05", "P 2.07 -2.68 2.05", "P 2.07 -2.68 -2.05", "P -2.07 -2.68 2.05", "P -4.00 0.13 0.00", "P 4.00 0.13 0.00", "P 1.86 2.89 -2.15", "P -1.86 2.89 -2.15", "P -1.86 2.89 2.16", "P 1.86 2.89 2.16", "P 0.00 0.09 4.11", "P 0.00 0.09 -4.11", "In -1.97 4.05 0.00", "In 1.97 4.05 0.00", "In 0.00 -4.08 2.10", "In 0.00 -4.08 -2.10"]}, "in_the_perfect_crystal": {"nearest_atoms": "4 In at 2.22 Å", "ang_off_its_site": 0.0, "host_atoms_that_moved_over_0.3_bonds": 0, "Lowdin_charge_e": -0.84, "moment_added_to_the_cell_muB": 0.0, "charge_correction_eV": 0.05, "atoms": ["C 0.00 0.00 0.00", "In 2.09 0.74 0.00", "In 0.00 -2.22 0.00", "In -1.04 0.74 -1.82", "In -1.05 0.74 1.82", "P 1.18 -3.35 2.04", "P -2.35 -3.35 0.00", "P -3.54 0.01 -2.06", "P 1.18 -3.35 -2.04", "P -3.54 0.01 2.06", "P 3.55 0.01 2.04", "P 2.38 3.33 0.00", "P -1.19 3.33 2.06", "P 3.55 0.01 -2.04", "P -1.19 3.33 -2.06", "P -0.02 0.01 4.10", "P -0.02 0.01 -4.11"]}}, "notes_on_the_results": {"doubts": ["So whatever happens over about 5 Å from a core may owe more to the cell than to a lone dislocation."]}, "run_times": ["r²SCAN relaxation of the host alone in the dipole's cell, with a search for lower electronic states, in our DFT code (560 atoms): 52 s on one H200.", "a search of a defect's sites and shapes, with the learned potential PET-MAD, 2 runs (560 to 576 atoms): 222 to 347 s each on 16 vCPUs (AMD EPYC).", "r²SCAN relaxation of the defect in the dipole's cell, with a search for lower electronic states, in our DFT code, 30 runs (560 atoms): 48 to 182 s each on one H100.", "relaxations with a learned potential, and not DFT, 8 runs (560 to 576 atoms): 2 to 17 s each on one shared H100.", "r²SCAN relaxation of the host after the guest has left, in the dipole's cell, with a search for lower electronic states, in our DFT code, 2 runs (560 atoms): 70 to 75 s each on one H100.", "HSE06 single point of the defect in the dipole's cell, with a search for lower electronic states, in our DFT code, 5 runs (560 atoms): 117 to 126 s each on one H100.", "HSE06 single point of the host alone in the dipole's cell, with a search for lower electronic states, in our DFT code (560 atoms): 99 s on one H200.", "r²SCAN relaxation of carriers that the clean core traps, in the dipole's cell, with a search for lower electronic states, in our DFT code (560 atoms): 52 s on one H200.", "HSE06 single point of carriers that the clean core traps, in the dipole's cell, with a search for lower electronic states, in our DFT code (560 atoms): 107 s on one H100.", "r²SCAN relaxation of carriers that the clean core traps, in the dipole's cell, with a search for lower electronic states, in our DFT code (560 atoms): 63 s on one H100.", "dielectric-dependent r²SCAN hybrid single point of the defect in the dipole's cell, with a search for lower electronic states, in our DFT code (560 atoms): 145 s on one H100.", "dielectric-dependent r²SCAN hybrid single point of the host alone in the dipole's cell, with a search for lower electronic states, in our DFT code (560 atoms): 132 s on one H200.", "r²SCAN relaxation of the host alone in the perfect supercell, with a search for lower electronic states, in our DFT code (576 atoms): 46 s on one H100.", "r²SCAN relaxation of the defect in the perfect supercell, with a search for lower electronic states, in our DFT code, 3 runs (576 atoms): 51 to 104 s each on one H100.", "HSE06 single point of the defect in the perfect supercell, with a search for lower electronic states, in our DFT code (576 atoms): 135 s on one H100.", "HSE06 single point of the host alone in the perfect supercell, with a search for lower electronic states, in our DFT code (576 atoms): 111 s on one H200.", "dielectric-dependent r²SCAN hybrid single point of the defect in the perfect supercell, with a search for lower electronic states, in our DFT code (576 atoms): 164 s on one H100.", "dielectric-dependent r²SCAN hybrid single point of the host alone in the perfect supercell, with a search for lower electronic states, in our DFT code (576 atoms): 148 s on one H200."]}